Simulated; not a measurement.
{"material": "MoTe₂ on ZrNCl", "family": "stacked monolayers of unlike semiconductors", "design": {"first": "ZrNCl", "second": "MoTe2"}, "what": "The band offsets of one monolayer on another. The barrier for an electron is the second sheet's conduction edge less the first's, and for a hole the first's valence edge less the second's. Where a sheet's two faces are of different elements, the one named last faces the other sheet. A polar sheet's free structure may be given either way up. No sheet's stability was tested. Structures are Cartesian, in Å.", "method": "Each free sheet is relaxed in r²SCAN+rVV10 within its structure type, after a rough relaxation in PBEsol. Its band edges against the vacuum are HSE06's, with r²SCAN's shift by spin–orbit coupling. A slightly strained common cell, relaxed in r²SCAN+rVV10, adds the dipole that joining makes. It stands for a twisted or incommensurate stack, on which the spacing and binding depend. The sheets' mixing of states and screening of each other are left out, as are excitons, and an alloy is one ordered cell. All is in VASP, without spin polarisation.", "check_against_measurements": {"summary": "No barrier for electrons was scored against a measurement in this family. Five between dichalcogenides of Mo, W or Pt were missed by 0.07 eV on average (Baranowski 2017, Li 2021, Catanzaro 2023, Zhao 2024, Zhang 2025). The one that was found for another sheet, from MoS₂ into BN, is converted from two measurements for holes that disagree (Xing 2020, Huberich 2026), and the calculation is 1.3 eV under their mean. The barrier for holes failed its check, mostly through doubtful measurements that it missed by up to 2.8 eV, as from WSe₂ into SnS₂ (Zribi 2019). It was 0.4 to 0.5 eV too small into BN from three dichalcogenides (Ulstrup 2019, Sushko 2020, Magorrian 2022), and 0.4 too large from MoSe₂ into PbI₂ (Xiao 2020). From WS₂ into GaS it is 0.97 eV, against 0.58 for stoichiometric GaS and 0.92 for a sulphur-poor film (Lu 2021). The least change below is a guess from those misses. No binding energy was checked.", "properties": {"barrier for electrons": {"bar": "unchecked", "least_change_taken_as_resolved": "0.6 eV"}}, "failed": {"barrier for holes": "an error in a change of 1.12 eV, against a bar of 0.35 and 1.07 for predicting no change, mostly through three doubtful measurements among nine"}}, "first": {"name": "ZrNCl", "formula": "ZrNCl", "structure_type": "like β-ZrNCl", "edges_against_the_facing_vacuum_eV": {"r2SCAN": {"valence": -6.923, "conduction": -4.716}, "HSE06": {"valence": -7.365, "conduction": -4.481}, "HSE06_with_spin_orbit_shift": {"valence": -7.365, "conduction": -4.483}}, "edges_in_this_cell's_zone": ["Γ", "K"], "gap_eV": 2.881, "least_direct_gap_eV": 3.187, "vacuum_rise_from_far_to_facing_side_eV": -0.0, "before_relaxing": {"symbols": ["Cl", "Zr", "N", "N", "Zr", "Cl"], "cell": [[3.62, 0.0, 0.0], [-1.81, 3.135012, 0.0], [0.0, 0.0, 20.143708]], "positions": [[1.81, 1.045004, 7.0], [0.0, 0.0, 8.771854], [-0.0, 2.090008, 9.221854], [0.0, 0.0, 10.921854], [-0.0, 2.090008, 11.371854], [1.81, 1.045004, 13.143708]]}, "relaxed": {"symbols": ["Cl", "Zr", "N", "N", "Zr", "Cl"], "cell": [[3.605669, 0.0, 0.0], [-1.802835, 3.122601, 0.0], [0.0, 0.0, 20.232315]], "positions": [[1.802835, 1.040867, 7.0], [0.0, -0.0, 8.803427], [0.0, 2.081734, 9.259078], [0.0, -0.0, 10.973237], [0.0, 2.081734, 11.428889], [1.802835, 1.040867, 13.232315]]}}, "second": {"name": "MoTe2", "formula": "MoTe2", "structure_type": "trigonal prisms, like MoS₂", "edges_against_the_facing_vacuum_eV": {"r2SCAN": {"valence": -5.036, "conduction": -3.867}, "HSE06": {"valence": -5.216, "conduction": -3.713}, "HSE06_with_spin_orbit_shift": {"valence": -5.084, "conduction": -3.716}}, "edges_in_this_cell's_zone": ["K", "K"], "gap_eV": 1.367, "least_direct_gap_eV": 1.367, "vacuum_rise_from_far_to_facing_side_eV": 0.0, "before_relaxing": {"symbols": ["Te", "Mo", "Te"], "cell": [[3.5894, 0.0, 0.0], [-1.7947, 3.108512, 0.0], [0.0, 0.0, 17.58497]], "positions": [[0.0, 2.072341, 7.0], [0.0, 0.0, 8.792485], [0.0, 2.072341, 10.58497]]}, "relaxed": {"symbols": ["Te", "Mo", "Te"], "cell": [[3.542262, 0.0, 0.0], [-1.771131, 3.067689, 0.0], [0.0, 0.0, 17.591053]], "positions": [[-0.0, 2.045126, 7.0], [-0.0, 0.0, 8.795526], [-0.0, 2.045126, 10.591053]]}}, "alignment": "type II, with electrons in ZrNCl and holes in MoTe₂, 0.51 eV apart", "barriers_from_first_into_second_eV": {"electron": 0.861, "hole": -2.375}, "stack": {"principal_strains": [[-0.0088, -0.0088], [0.009, 0.009]], "spacing_A": 3.637, "rigid_binding_meV_per_A2": 14.03, "rise_of_second_sheet_by_the_dipole_eV": 0.094, "before_relaxing": {"symbols": ["Cl", "Zr", "N", "N", "Zr", "Cl", "Cl", "Zr", "N", "N", "Zr", "Cl", "Cl", "Zr", "N", "N", "Zr", "Cl", "Cl", "Zr", "N", "N", "Zr", "Cl", "Cl", "Zr", "N", "N", "Zr", "Cl", "Cl", "Zr", "N", "N", "Zr", "Cl", "Cl", "Zr", "N", "N", "Zr", "Cl", "Te", "Mo", "Te", "Te", "Mo", "Te", "Te", "Mo", "Te", "Te", "Mo", "Te", "Te", "Mo", "Te", "Te", "Mo", "Te", "Te", "Mo", "Te"], "cell": [[9.456196, 0.0, 0.0], [4.728098, 8.189306, 0.0], [0.0, 0.0, 27.252368]], "positions": [[7.429868, 5.06957, 7.0], [8.105311, 7.019405, 8.803427], [9.456196, 5.459537, 9.259078], [8.105311, 7.019405, 10.973237], [9.456196, 5.459537, 11.428889], [7.429868, 5.06957, 13.232315], [10.807081, 3.899669, 7.0], [11.482524, 5.849504, 8.803427], [3.377213, 4.289636, 9.259078], [11.482524, 5.849504, 10.973237], [3.377213, 4.289636, 11.428889], [10.807081, 3.899669, 13.232315], [4.728098, 2.729768, 7.0], [5.403541, 4.679603, 8.803427], [6.754426, 3.119735, 9.259078], [5.403541, 4.679603, 10.973237], [6.754426, 3.119735, 11.428889], [4.728098, 2.729768, 13.232315], [8.105311, 1.559867, 7.0], [8.780754, 3.509702, 8.803427], [10.131639, 1.949834, 9.259078], [8.780754, 3.509702, 10.973237], [10.131639, 1.949834, 11.428889], [8.105311, 1.559867, 13.232315], [2.026327, 0.389967, 7.0], [2.70177, 2.339802, 8.803427], [4.052655, 0.779934, 9.259078], [2.70177, 2.339802, 10.973237], [4.052655, 0.779934, 11.428889], [2.026327, 0.389967, 13.232315], [10.131638, 7.409371, 7.0], [6.078983, 1.169901, 8.803427], [12.157966, 7.799339, 9.259078], [6.078983, 1.169901, 10.973237], [12.157966, 7.799339, 11.428889], [10.131638, 7.409371, 13.232315], [4.052655, 6.239471, 7.0], [0.0, 0.0, 8.803427], [6.078983, 6.629438, 9.259078], [0.0, 0.0, 10.973237], [6.078983, 6.629438, 11.428889], [4.052655, 6.239471, 13.232315], [11.792524, 5.23957, 20.252368], [11.117081, 7.189405, 18.456842], [11.792524, 5.23957, 16.661315], [8.415311, 4.069669, 20.252368], [7.739868, 6.019504, 18.456842], [8.415311, 4.069669, 16.661315], [1.660885, 1.729868, 20.252368], [10.441639, 3.679702, 18.456842], [1.660885, 1.729868, 16.661315], [5.038098, 2.899769, 20.252368], [4.362655, 4.849603, 18.456842], [5.038098, 2.899769, 16.661315], [7.739869, 0.559967, 20.252368], [7.064426, 2.509802, 18.456842], [7.739869, 0.559967, 16.661315], [9.090754, 7.579372, 20.252368], [3.687213, 1.339901, 18.456842], [9.090754, 7.579372, 16.661315], [5.713541, 6.409471, 20.252368], [0.31, 0.17, 18.456842], [5.713541, 6.409471, 16.661315]]}, "relaxed": {"symbols": ["Cl", "Zr", "N", "N", "Zr", "Cl", "Cl", "Zr", "N", "N", "Zr", "Cl", "Cl", "Zr", "N", "N", "Zr", "Cl", "Cl", "Zr", "N", "N", "Zr", "Cl", "Cl", "Zr", "N", "N", "Zr", "Cl", "Cl", "Zr", "N", "N", "Zr", "Cl", "Cl", "Zr", "N", "N", "Zr", "Cl", "Te", "Mo", "Te", "Te", "Mo", "Te", "Te", "Mo", "Te", "Te", "Mo", "Te", "Te", "Mo", "Te", "Te", "Mo", "Te", "Te", "Mo", "Te"], "cell": [[9.456196, 0.0, 0.0], [4.728098, 8.189306, 0.0], [0.0, 0.0, 27.471701]], "positions": [[7.428723, 5.0692, 7.000596], [8.105299, 7.019089, 8.8101], [9.456242, 5.459674, 9.275007], [8.10635, 7.018632, 10.994199], [9.45645, 5.459505, 11.459426], [7.4252, 5.072952, 13.270238], [10.807894, 3.898869, 7.000601], [11.482332, 5.849504, 8.809921], [3.376961, 4.289852, 9.275019], [11.481877, 5.848464, 10.99367], [3.376732, 4.289298, 11.458089], [10.806302, 3.895706, 13.272992], [4.728122, 2.729761, 7.000325], [5.403762, 4.680104, 8.810437], [6.754881, 3.119902, 9.275191], [5.403462, 4.679795, 10.994131], [6.754841, 3.120054, 11.456857], [4.72483, 2.727731, 13.257283], [8.105806, 1.560259, 7.0], [8.780997, 3.509976, 8.809862], [10.13085, 1.94987, 9.275108], [8.78116, 3.511235, 10.99358], [10.131222, 1.950299, 11.459178], [8.10723, 1.565771, 13.266707], [2.026398, 0.389229, 7.000086], [2.701184, 2.339888, 8.810254], [4.052479, 0.779548, 9.275022], [2.700852, 2.339909, 10.993582], [4.052666, 0.779745, 11.456823], [2.027512, 0.385325, 13.270725], [10.131856, 7.410509, 7.000573], [6.079213, 1.169464, 8.810273], [12.158156, 7.79876, 9.275181], [6.079131, 1.169694, 10.993594], [12.157696, 7.798823, 11.458765], [10.139403, 7.410556, 13.26604], [4.051961, 6.239735, 7.000102], [8e-05, -3.7e-05, 8.811714], [6.079377, 6.629927, 9.275434], [2e-06, -3e-05, 10.995137], [6.079426, 6.629443, 11.459797], [4.0508, 6.239801, 13.272634], [11.792855, 5.239816, 20.471344], [11.115513, 7.18825, 18.688522], [11.792514, 5.240834, 16.900918], [8.415821, 4.069697, 20.471625], [7.739204, 6.018132, 18.687988], [8.418374, 4.067337, 16.902422], [1.660149, 1.729951, 20.471145], [10.442439, 3.680822, 18.688164], [1.659938, 1.733828, 16.902745], [5.038554, 2.900228, 20.471701], [4.362618, 4.852285, 18.688441], [5.04101, 2.901013, 16.913933], [7.740282, 0.559298, 20.471453], [7.067169, 2.508903, 18.689785], [7.737186, 0.55527, 16.905956], [9.090295, 7.579336, 20.471613], [3.685472, 1.340047, 18.689685], [9.085864, 7.57966, 16.905978], [5.713417, 6.40992, 20.471032], [0.310435, 0.169578, 18.686757], [5.715899, 6.409398, 16.900577]]}}, "run_times": ["r²SCAN+rVV10 relaxation of a free sheet in VASP, on 9×9 k-points, 2 runs (3 to 6 atoms): 271 to 599 s each on 16 vCPUs (AMD EPYC, Intel Xeon).", "r²SCAN and HSE06 bands of a free sheet in VASP, on 18×18 k-points, 2 runs (3 to 6 atoms): 262 to 616 s each on 16 vCPUs (AMD EPYC, Intel Xeon).", "r²SCAN bands of a free sheet with spin–orbit coupling in VASP, on 36×36 k-points, 2 runs (3 to 6 atoms): 440 to 454 s each on 16 vCPUs (AMD EPYC, Intel Xeon).", "r²SCAN+rVV10 search for the stack's spacing in VASP, on 3×3 k-points (63 atoms): 2,853 s on 16 vCPUs (Intel Xeon).", "r²SCAN+rVV10 relaxation of the stack in VASP, on 3×3 k-points (63 atoms): 3,816 s on 16 vCPUs (AMD EPYC).", "r²SCAN+rVV10 energy and dipole of the stack in VASP, on 3×3 k-points (63 atoms): 1,474 s on 16 vCPUs (Intel Xeon).", "r²SCAN+rVV10 energy and dipole of the stack's lower sheet in VASP, on 3×3 k-points (42 atoms): 679 s on 16 vCPUs (AMD EPYC).", "r²SCAN+rVV10 energy and dipole of the stack's upper sheet in VASP, on 3×3 k-points (21 atoms): 621 s on 16 vCPUs (AMD EPYC)."]}